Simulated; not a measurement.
{"formula": "Cu3PSe3S", "space_group": "Cm", "property": "point defect", "of": {"defect": "S vacancy"}, "method": {"name": "r²SCAN supercell at one k-point, searched from several starting structures in PBEsol, corrected for its size, and set against HSE06's band edges", "program": "VASP 6.6.1, with our DFT code for the band edges and the permittivity, and pydefect 0.10.1 for the correction", "known_error": "Seven anion vacancies' levels were 0.6 eV from measured ones on average; formation energies were 0.5 eV off for Schottky and Frenkel pairs, nearly all in halides, and a like calculation of neutral oxygen vacancies was 0.8 eV off."}, "notes": ["The remaining notes are on the crystal's structure and ground state.", "r²SCAN puts Cu's and Ag's filled d levels too high, so such a compound's gap is typically 0.6 to 1.1 eV too narrow, and can close."], "caution": "Some of these results are doubtful; see the notes after them.", "values": {"host_band_gap_eV": 1.13, "stable_charges": [0], "further_charges_may_be_stable": true, "transition_levels": [], "formation_energy_with_fermi_level_at_valence_band_top_eV": {"0": 1.22}, "formation_energy_with_fermi_level_in_mid_gap_eV": 1.22, "growth_for_these_energies": {"favours_the_defect": "most", "chemical_potentials_from_elements_at_0_K_eV": {"S": -0.58}, "in_equilibrium_with": ["the phases into which the crystal would decompose, in its place", "solid Cu₃PS₄ from the Materials Project", "solid Cu₃PSe₄ from the Materials Project", "solid CuP₂ from the Materials Project", "solid CuSe from our own calculations"]}, "opposite_growth": {"chemical_potentials_from_elements_at_0_K_eV": {"S": -0.33}, "in_equilibrium_with": ["the phases into which the crystal would decompose, in its place", "elemental Se", "solid Cu₃PS₄ from the Materials Project", "solid Cu₃PSe₄ from the Materials Project"], "adds_to_formation_energy_eV": 0.25}}, "structure": {"cell": {"a": 7.631, "b": 7.695, "c": 6.525, "beta": 125.21}, "sites": [["Cu", "2a", 0, 0, 0], ["Cu", "4b", 0.0215, 0.2646, 0.5257], ["P", "2a", 0.5215, 0, 0.0083], ["Se", "2a", 0.1551, 0, 0.7593], ["Se", "4b", 0.1388, 0.2603, 0.2568], ["S", "2a", 0.6315, 0, 0.7748]], "relaxed_in": "r²SCAN", "starting_structure": "a calculated one from the Open Quantum Materials Database"}, "ground_state": {"method": "r²SCAN", "program": "our DFT code", "energy_above_hull_meV_per_atom": 11, "magnetic_order": "none"}, "notes_on_the_results": {"notes": ["Charges from +2 to 0 were calculated, in a supercell of 48 atoms whose images lie 10.1 Å apart. There, at one mean-value k-point, away from Γ, VASP relaxed six defect structures with PBEsol, and then, with r²SCAN, the best at each charge that the defect held. A relaxation stops, often at its first step in the second functional, once it is predicted to gain under 4 meV more in the first or 8 meV in the second, and that gain is counted. One that runs out of steps may have up to 50 meV left. The size correction (after Kumagai and Oba) uses a static permittivity of 12.4 to 13.0 by axis, from our DFT code's perturbation theory with r²SCAN. That functional gives this crystal a direct gap of only 0.52 eV, so the permittivity is a rough one, from a coarse k-mesh that avoids the points of high symmetry.", "Aligned by the mean electrostatic potential, HSE06's valence-band top lies 0.55 eV below r²SCAN's, and its conduction-band bottom 0.15 eV above r²SCAN's, whose gap is 0.43 eV with the supercell's settings. Unless it is said below, a deep level stays put while those edges move, so its depth changes by that edge's shift.", "The defect is neutral at every Fermi level, with no level in the gap.", "At a charge of 0, its nearest P (at first 2.12 Å away) moves about 0.2 Å inwards, and its 3 nearest Cu (at first 2.25 to 2.30 Å away) move about 0.75 Å outwards.", "These energies put the crystal 9 meV per atom above its competing phases of other formulas, which is within the functional's error, so it is taken as level with them, which narrows the chemical potentials' range or fixes them.", "No run was made at a negative charge, since the search stops where PBEsol shows no level of the defect's own for more electrons, so such a state isn't ruled out.", "The remaining notes are on the crystal's structure and ground state.", "The crystal lies 11 meV per atom above another structure of this formula, one from our own calculations in space group Pmn2_1."]}, "run_times": {"this_property": ["Our DFT code, r²SCAN single point (8 atoms, 60 k-points): 7 s on 4 vCPUs (Intel Xeon 6975P-C).", "Our DFT code, HSE06 single point with band energies (8 atoms, 100 k-points, bands at 3 k-points): 86 s on 16 vCPUs (AMD EPYC).", "Our DFT code, r²SCAN single point with band energies (8 atoms, 128 k-points, bands at 4 k-points): 14 s on 4 vCPUs (AMD EPYC).", "Our DFT code, r²SCAN DFPT permittivity and Born charges with their ground state (8 atoms, 60 k-points): 2.8 min on 16 vCPUs (AMD EPYC).", "Our DFT code, r²SCAN DFPT Γ-point phonons with their ground state (8 atoms, 60 k-points): 11 min on 16 vCPUs (AMD EPYC).", "pydefect, finite-size charge corrections, 3 runs: 2 s each on 4 vCPUs (AMD EPYC), summing to 6 s.", "Its runs, timed or not, include those on the perfect crystal, and any on an element, but not those behind its hull of competing phases."]}}